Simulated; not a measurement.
{"formula": "Sr2ZnP2", "space_group": "Cmc2_1", "property": "Seebeck coefficient against doping and temperature", "of": {"carriers": "electrons"}, "method": {"name": "Boltzmann equation at a constant relaxation time, on HSE06's bands with spin–orbit coupling, as our own script fitted them to its levels and r²SCAN's", "program": "The DFT code and BoltzTraP2 26.3.1", "known_error": "In our only tests with gaps over 1 eV in r²SCAN, on three oxides and TiCoSb, whose gaps reach 2.2 eV, it fell short of all 14 measured coefficients, typically by a third. Our checks add no k-points between the lines that a note describes, so a value can occasionally be off by several times what they show, above all where many bands cross near an edge, as in a supercell."}, "notes": ["Each mass is that of one parabolic band with as many electrons and the same conductivity or Seebeck coefficient.", "The values without an axis are for grains of all orientations side by side.", "While one sign of carrier conducts, the coefficient depends on how the relaxation time changes with energy, and not on its length. The second set of values has scattering in proportion to the density of states, which in doped crystals missed measurements by more, nearly always falling short, and sometimes had the wrong sign.", "Doping only moves the Fermi level in the static crystal's bands, which is crude at 10²¹ per cm³. Phonon drag and polarons are left out, and whether the crystal can be so doped or so heated isn't calculated.", "The remaining notes are on the crystal's structure and ground state.", "The gap in r²SCAN+rVV10 is typically 20 to 30% too narrow, by our tests."], "values": {"net_doping_per_cm3": [1e+18, 1e+19, 1e+20, 1e+21], "seebeck_coefficient_microvolt_per_K": {"300 K": [-426, -236, -87, -36], "600 K": [-526, -330, -153, -63], "900 K": [-589, -392, -208, -85]}, "seebeck_coefficient_with_scattering_by_density_of_states_microvolt_per_K": {"300 K": [-360, -174, -52, -11], "600 K": [-460, -266, -101, -8], "900 K": [-518, -321, -138, -18]}, "seebeck_coefficient_by_axis_microvolt_per_K": {"a": {"300 K": [-422, -233, -89, -34], "600 K": [-526, -330, -154, -59], "900 K": [-589, -392, -207, -81]}, "b": {"300 K": [-415, -221, -38, -60], "600 K": [-480, -283, -96, -98], "900 K": [-541, -344, -166, -131]}, "c": {"300 K": [-448, -257, -97, -39], "600 K": [-544, -347, -162, -66], "900 K": [-603, -406, -217, -89]}}, "conductivity_over_relaxation_time_1e18_per_ohm_m_s": {"300 K": [0.079, 0.78, 7.1, 46], "600 K": [0.072, 0.71, 6.6, 45], "900 K": [0.064, 0.64, 6.0, 43]}, "conductivity_over_relaxation_time_by_axis_1e18_per_ohm_m_s": {"a": {"300 K": [0.17, 1.6, 14, 94], "600 K": [0.15, 1.5, 14, 91], "900 K": [0.13, 1.3, 12, 87]}, "b": {"300 K": [0.024, 0.24, 1.6, 5.3], "600 K": [0.017, 0.17, 1.2, 5.5], "900 K": [0.012, 0.12, 0.95, 5.8]}, "c": {"300 K": [0.046, 0.48, 5.3, 39], "600 K": [0.049, 0.5, 5.0, 38], "900 K": [0.047, 0.47, 4.6, 36]}}, "undoped_seebeck_coefficient_microvolt_per_K": {"900 K": -254}, "undoped_seebeck_coefficient_with_scattering_by_density_of_states_microvolt_per_K": {"900 K": -362}, "undoped_seebeck_coefficient_by_axis_microvolt_per_K": {"a": {"900 K": -321}, "b": {"900 K": 391}, "c": {"900 K": -401}}, "undoped_conductivity_over_relaxation_time_1e18_per_ohm_m_s": {"900 K": 0.00042}, "undoped_conductivity_over_relaxation_time_by_axis_1e18_per_ohm_m_s": {"a": {"900 K": 0.00083}, "b": {"900 K": 0.00015}, "c": {"900 K": 0.00028}}, "undoped_carriers_of_each_sign_per_cm3": {"900 K": 4100000000000000.0}, "fermi_level_above_the_conduction_band_bottom_eV": {"300 K": [-0.06, 0.01, 0.12, 0.41], "600 K": [-0.18, -0.06, 0.1, 0.4], "900 K": [-0.33, -0.15, 0.05, 0.38]}, "conductivity_mass_in_electron_masses": {"300 K": [0.36, 0.36, 0.4, 0.61], "600 K": [0.39, 0.4, 0.43, 0.63], "900 K": [0.44, 0.44, 0.47, 0.66]}, "seebeck_mass_in_electron_masses": {"300 K": [0.59, 0.61, 0.66, 1.2], "600 K": [0.65, 0.65, 0.68, 1.1], "900 K": [0.7, 0.7, 0.74, 1.0]}, "highest_power_factor_over_relaxation_time_1e10_W_per_m_K2_s": {"300 K": 6.2, "600 K": 18, "900 K": 33}, "doping_at_that_power_factor_per_cm3": {"300 K": 9e+20, "600 K": 8e+20, "900 K": 7e+20}, "seebeck_coefficient_at_that_power_factor_microvolt_per_K": {"300 K": -38, "600 K": -68, "900 K": -101}, "with_a_coefficient_of_at_least_100_microvolt_per_K": {"highest_power_factor_over_relaxation_time_1e10_W_per_m_K2_s": {"300 K": 5.9, "600 K": 15}, "doping_at_that_power_factor_per_cm3": {"300 K": 5e+19, "600 K": 1e+20}, "seebeck_coefficient_at_that_power_factor_microvolt_per_K": {"300 K": -125, "600 K": -138}}, "gap_of_these_bands_eV": 1.54}, "structure": {"cell": {"a": 4.197, "b": 16.093, "c": 7.395}, "sites": [["Sr", "4a", 0, 0.0348, 0], ["Sr", "4a", 0, 0.2064, 0.3281], ["Zn", "4a", 0, 0.4054, 0.1412], ["P", "4a", 0, 0.165, 0.7215], ["P", "4a", 0, 0.4385, 0.7982]], "relaxed_in": "r²SCAN+rVV10", "starting_structure": "a calculated one from the Alexandria database"}, "ground_state": {"method": "r²SCAN+rVV10", "program": "dft", "energy_above_hull_meV_per_atom": 0, "magnetic_order": "none"}, "notes_on_the_results": {"notes": ["The bands are r²SCAN's, corrected by a fit to HSE06's own levels at 42 k-points. Near the edges the fit misses a point that is left out of it by about 3 meV, on average.", "The bands have a gap of 1.54 eV, against a gap of 1.17 eV in r²SCAN with spin–orbit coupling.", "Within 0.3 eV of their bottom, the conduction bands have minima at the zone-boundary point k = (0, 1, 0) (one valley) and at Γ (one valley, 0.04 eV higher). Here k is in the reciprocal axes of the conventional cell. Valleys with a barrier of under 15 meV between them count as one. Where two bands cross, the interpolation can make the crossing look like a valley.", "The sums count the calculated bands' states within 1.2 eV of the band edges, with BoltzTraP2's limit on the Fermi function's argument (fd._FD_XMAX) set to 60. For the second set, our script finds the mean squared velocity at each energy in bins of 0.005 meV, on up to eight randomly shifted k-meshes.", "BoltzTraP2 interpolated the bands from 338 k-points that symmetry leaves distinct, and misses further points near the edges by about 1 meV. The crystal's lattice planes lie up to 8.0 Å apart, so each k-point near a band edge was put on a line of 16 across the zone, at right angles to those planes. As a check, the sums were repeated with lines of half as many, and with a Fourier series that is smoother from one line to the next, each time with other random shifts. That changes the given tables of Seebeck coefficients and conductivities by 2% or less, with a coefficient's size taken as at least 86 μV/K and at most 500.", "The undoped values hang on the gap, and the coefficient above all on the assumption that electrons and holes have the same relaxation time. At 900 K they hold only for a perfect crystal, since a real one's defects can outnumber so few carriers. At 300 and 600 K so few carriers cross the gap that they aren't given.", "The highest power factor is sought among the dopings of 10¹⁷ to 10²¹ per cm³ that give the coefficient the carriers' own sign, and leave the Fermi level within 0.5 eV of the gap. At 300 and 600 K its coefficient is under 100 μV/K in size, so the carriers' own conduction of heat would leave a poor thermoelectric."]}, "run_times": {"this_property": ["r²SCAN single point, 2 runs (10 atoms): 15 s (160 k-points) and 18 s (48 k-points) on 4 vCPUs (AMD EPYC).", "r²SCAN single point with band energies, 2 runs (10 atoms, 48 k-points): 11 s (bands at 8 k-points) and 24 s (bands at 66 k-points) on 4 vCPUs (AMD EPYC).", "r²SCAN+SOC single point with band energies, 5 runs (10 atoms, 48 k-points): from 16 s (bands at 12 k-points) to 45 s (bands at 84 k-points) on 16 vCPUs, summing to 2.4 min.", "Gaussian-process model of a hybrid's correction to the bands, 3 runs: 2 s each on 4 vCPUs (AMD EPYC), summing to 6 s.", "HSE06+SOC single point with band energies, 2 runs (10 atoms, 36 k-points, light settings): 2.0 min (bands at 12 k-points) and 3.4 min (bands at 18 k-points) on 16 vCPUs (Intel Xeon).", "r²SCAN+SOC single point with band energies, 2 runs (10 atoms, 48 k-points): 2.9 min (bands at 89 k-points) and 4.7 min (bands at 90 k-points) on 16 vCPUs (Intel Xeon).", "BoltzTraP2, band interpolation and Boltzmann transport, 3 runs (10 atoms, 18 bands): from 45 s (244 irreducible k-points) to 51 s (338 irreducible k-points) on 4 vCPUs (Intel Xeon), summing to 2.4 min.", "BoltzTraP2, band interpolation and search for valleys (10 atoms, 18 bands, 165 irreducible k-points): 6 s on 4 vCPUs (Intel Xeon).", "Together these used 4.3 vCPU-hours."]}}